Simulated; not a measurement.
{"formula": "CoV2O6", "space_group": "C2/m", "property": "lattice thermal conductivity", "of": {"temperature_K": 300}, "method": {"name": "the phonons' Boltzmann equation with three-phonon, four-phonon and isotope scattering but none by spins, and wave-like tunnelling between branches, on forces from r²SCAN+U", "program": "The DFT code, phono3py 4.13 and FourPhonon 1.3, with our own scripts for the force constants", "known_error": "In our test of r²SCAN near 300 K on 44 crystals that are bonded in three dimensions, it lay typically 13% above single crystals' measured values and 50% above polycrystals', and one in ten was off by a factor of 2. None of those was a metal or a magnet, or held hydrogen."}, "notes": ["The crystal is taken as perfectly ordered, and any mixing of its elements on one kind of site, as in a solid solution, would usually lower the conductivity, and greatly if their masses differ widely.", "The conductivity is a mean over directions, for the perfect lattice as it is at 0 K, whether or not that survives to this temperature.", "The force constants were fitted to the forces in 78 randomly displaced supercells, with Born charges found by perturbation theory with PBEsol+U, on the crystal as relaxed in that, with a U of 3.32 eV on Co and 2.4 eV on V.", "The forces are those of the antiferromagnetic state that was calculated, at 0 K. Heat that the spins carry is left out, and so is their scattering of phonons. That scattering would lower the lattice's part, above all where the spins are disordered. In our test at 300 K, MnF₂, MnO and MnTe, and NiO and Fe₂O₃ with a U, came out at 0.7 to 1.4 times their measured conductivities, but Cr₂O₃ at 3.4 times.", "The strongest bonds set the cubic forces' share, which says little of a loosely held atom.", "The carriers' medians are weighted by the heat that each mode carries, and that of the free path needn't be the product of the other two. These medians follow whichever modes still carry the heat, so more scattering can raise them.", "The carriers' speed along a direction is only its part that way, and the figures that name no direction are of the mean.", "Branches are counted from the lowest at each wavevector.", "The phonons' mesh has 1,050 wavevectors, and a listed mode's share of the heat is that of all its equivalent wavevectors together. The modes nearest Γ also stand for the longer waves that the mesh misses, so their shares, and those of the lowest frequencies, depend on the mesh.", "Tunnelling between branches is in the conductivity, and is left out of the shares of the heat and of the medians.", "The grains' walls are taken to scatter every phonon. The values by axis within one grain have the bulk crystal's tunnelling.", "An element's sites are numbered in the order in which the structure lists them.", "The heat capacity and the diffusivity too are the vibrations' alone.", "Wavevectors q are in the reciprocal axes of the conventional cell.", "The remaining notes are on the crystal's structure and ground state.", "In our tests on oxides, the gap in r²SCAN with a U missed measured ones by 0.5 eV on average, and was about as often too wide as too narrow.", "r²SCAN+U can choose the wrong magnetic order, or give one to a crystal that really has none."], "values": {"conductivity_W_per_m_K": 4.7, "conductivity_by_axis_W_per_m_K": {"a": 4.0, "b": 6.7, "c": 3.9}, "principal_conductivities_W_per_m_K": [2.6, 4.6, 6.7], "isotopically_pure_conductivity_W_per_m_K": 4.7, "conductivity_in_100_nm_grains_W_per_m_K": 3.9, "conductivity_by_axis_within_one_100_nm_grain_W_per_m_K": {"a": 3.2, "b": 5.8, "c": 3.2}, "frequency_below_which_heat_is_carried_in_100_nm_grains_cm-1": {"50%": 114, "90%": 599}, "percent_of_heat_by_the_lowest_three_branches_in_100_nm_grains": 56, "lattice_thermal_diffusivity_mm2_per_s": 1.7, "isochoric_heat_capacity_MJ_per_m3_K": 2.7, "heat_carriers": {"median_free_path_nm": 7.1, "median_speed_km_per_s": 3.3, "median_lifetime_ps": 2.3, "percent_of_heat_capacity_that_carries_half_the_heat": 2.7}, "heat_carriers_along_the_best_direction": {"median_speed_km_per_s": 3.1, "median_lifetime_ps": 1.5, "percent_of_heat_capacity_that_carries_half_the_heat": 2.6}, "heat_carriers_along_the_worst_direction": {"median_speed_km_per_s": 1.9, "median_lifetime_ps": 1.9, "percent_of_heat_capacity_that_carries_half_the_heat": 2.1}, "frequency_below_which_heat_is_carried_cm-1": {"50%": 93, "90%": 519}, "percent_of_heat_by_frequency_cm-1": {"0 to 100": 52, "100 to 200": 20, "200 to 300": 6, "300 to 400": 6, "400 to 500": 6, "500 to 600": 2, "600 to 700": 4, "over 700": 5}, "percent_of_heat_by_branch": {"1": 18, "2": 25, "3": 21, "4": 3, "5": 3, "6": 1, "7 to 27": 30}, "modes_that_carry_the_most_heat": [{"branch": 2, "at": "q = (0, 1/15, 0)", "equivalent_wavevectors": 2, "frequency_cm-1": 24, "speed_km_per_s": 3.9, "lifetime_ps": 89, "percent_of_heat": 4.0}, {"branch": 2, "at": "q = (1/5, 0, −1/7)", "equivalent_wavevectors": 2, "frequency_cm-1": 32, "speed_km_per_s": 3.7, "lifetime_ps": 52, "percent_of_heat": 2.6}, {"branch": 3, "at": "q = (0, 0, 1/7)", "equivalent_wavevectors": 2, "frequency_cm-1": 41, "speed_km_per_s": 6.2, "lifetime_ps": 15, "percent_of_heat": 2.1}, {"branch": 1, "at": "q = (1/5, 0, −1/7)", "equivalent_wavevectors": 2, "frequency_cm-1": 29, "speed_km_per_s": 3.6, "lifetime_ps": 33, "percent_of_heat": 1.6}, {"branch": 3, "at": "q = (1/5, 1/15, −1/7)", "equivalent_wavevectors": 4, "frequency_cm-1": 73, "speed_km_per_s": 6.3, "lifetime_ps": 6.7, "percent_of_heat": 1.6}, {"branch": 3, "at": "q = (0, 1/15, 0)", "equivalent_wavevectors": 2, "frequency_cm-1": 46, "speed_km_per_s": 6.7, "lifetime_ps": 10, "percent_of_heat": 1.4}, {"branch": 3, "at": "q = (1/5, 0, −1/7)", "equivalent_wavevectors": 2, "frequency_cm-1": 57, "speed_km_per_s": 6.4, "lifetime_ps": 8.8, "percent_of_heat": 1.3}, {"branch": 3, "at": "q = (1/5, 0, 0)", "equivalent_wavevectors": 2, "frequency_cm-1": 35, "speed_km_per_s": 4.8, "lifetime_ps": 15, "percent_of_heat": 1.3}], "heat_capacity_weighted_anharmonic_linewidth_percent_of_frequency": 3.5, "cubic_forces_at_classical_thermal_displacements_percent_of_harmonic": 15, "four_phonon_percent_of_heat_carrying_phonons_scattering": 9, "tunnelling_percent_of_conductivity": 10}, "structure": {"cell": {"a": 9.272, "b": 3.464, "c": 6.698, "beta": 110.87}, "sites": [["Co", "2a", 0, 0, 0], ["V", "4i", 0.1972, 0, 0.6608], ["O", "4i", 0.0408, 0, 0.7284], ["O", "4i", 0.3065, 0, 0.4342], ["O", "4i", 0.35, 0, 0.888]], "relaxed_in": "r²SCAN+U (U = 2.3 eV on Co and 1 eV on V)", "starting_structure": "a calculated one from the Materials Project"}, "ground_state": {"method": "r²SCAN+U", "program": "dft", "energy_above_hull_meV_per_atom": 0, "magnetic_order": "antiferromagnetic"}, "notes_on_the_results": {"notes": ["The direction of the lowest principal value lies 33° from the normal to a and b.", "The conductivity would be 9% higher without four-phonon scattering, and 2% lower in the relaxation-time approximation.", "Our own correction for the longest sound waves, which phono3py's mesh samples poorly, gives 9% of the conductivity.", "Tunnelling isn't calculated again for the mean values without four-phonon scattering, with one isotope of each element and in grains, but is held at 0.46 W/(m K).", "By the fitted force constants, the lowest optical mode at Γ is 144 cm⁻¹, moving the atoms mostly along b, with 72% of its kinetic energy on Co and 22% on V; and the lowest mode of the waves that double the cell, at q = (0, 0, 1/2), is 34 cm⁻¹, with 38% of its kinetic energy on V, 33% on O (15% on O1 and 14% on O3) and 28% on Co. Under 40 cm⁻¹ the fit can be off by tens of cm⁻¹, and can hide a weak instability.", "A separate calculation of its harmonic spectrum, by frozen waves, found no imaginary mode at its own wavevectors."]}, "run_times": {"this_property": ["Drawing of randomly displaced supercells: 2 s on 4 vCPUs (Intel Xeon).", "r²SCAN+U single point, 82 runs (spin-polarised): from 21 s (54 atoms, 4 k-points) to 5.2 min (72 atoms, 8 k-points) on 16 vCPUs (AMD EPYC), summing to 93 min.", "PBEsol+U single point, 5 runs (18 atoms, spin-polarised): from 8 s (36 k-points, light settings) to 33 s (225 k-points) on 4 vCPUs, summing to 93 s.", "PBEsol+U search for the lowest filling of the orbitals, 2 runs (18 atoms, 15 k-points, spin-polarised, light settings): 7 to 32 s each on 4 vCPUs (Intel Xeon).", "PBEsol+U relaxation (18 atoms, 54 k-points, spin-polarised, 11 steps): 27 s on 4 vCPUs (AMD EPYC 9R45).", "PBEsol+U single point with band energies, 2 runs (18 atoms, 225 k-points, spin-polarised): 9 s (bands at 54 k-points) and 12 s (bands at 104 k-points) on 16 vCPUs (AMD EPYC).", "PBEsol+U DFPT permittivity and Born charges with their ground state (18 atoms, 96 k-points, 192-point k-mesh for the field's response in a reduced basis, spin-polarised): 4.3 min on 16 vCPUs (AMD EPYC).", "phono3py and FourPhonon, phonon Boltzmann transport with three-phonon scattering and randomly sampled four-phonon processes, after a fit of force constants to given forces (9 atoms, 1,050 three-phonon q-points): 6.1 min on 16 vCPUs (AMD EPYC).", "Together these used 28 vCPU-hours."]}}